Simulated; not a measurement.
{"formula": "PtGe2Te2S2", "space_group": "C2/m", "property": "effective masses", "method": {"name": "r²SCAN+rVV10 without spin–orbit coupling or phonons, as the bare bands' conductivity masses, averaged over each edge's carriers at 300 K", "program": "The DFT code and BoltzTraP2 26.3.1", "known_error": "In our tests against HSE06 with spin–orbit coupling, r²SCAN's mean masses were 8% off for the electrons of 12 semiconductors and 13% off for the holes of nine, which were mostly too light."}, "notes": ["The layers lie in the ab plane.", "A carrier's mass is the harmonic mean over directions.", "The distance to the next band is the least at one k-point, among the states within 0.1 eV of the edge.", "Spin–orbit coupling on its heavy atoms can change the masses markedly.", "Coordinates of k are in the reciprocal axes of the conventional cell.", "The remaining notes are on the crystal's structure and ground state.", "Without spin–orbit coupling, a narrow gap in r²SCAN+rVV10 of a compound of Sb, Te, Hg or Tl can be too wide as well as too narrow."], "caution": "Some of these results are doubtful; see the notes after them.", "structure": {"cell": {"a": 11.45, "b": 3.726, "c": 8.765, "beta": 117.66}, "sites": [["Pt", "2a", 0, 0, 0], ["Ge", "4i", 0.2424, 0, 0.1969], ["Te", "4i", 0.4772, 0, 0.1997], ["S", "4i", 0.1907, 0, 0.6221]], "relaxed_in": "r²SCAN+rVV10", "starting_structure": "a calculated one from the Alexandria database"}, "values": {"electron_mass_mₑ": 0.18, "electron_masses_by_direction_mₑ": {"at 16° from c": 0.14, "along b": 0.15, "at 16° from the normal to the bc plane": 0.32}, "electron_mass_within_layers_mₑ": 0.17, "electron_density_of_states_mass_mₑ": 0.17, "effective_density_of_conduction_states_at_300_K_per_cm3": 1.8e+18, "conduction_bottom_at": "Γ", "distance_to_the_next_conduction_band_eV": 1.32, "hole_mass_mₑ": 0.51, "hole_masses_by_direction_mₑ": {"at 3° from [101]": 0.22, "along b": 1.2, "at 13° from [10−1]": 2.0}, "hole_mass_within_layers_mₑ": 0.67, "hole_density_of_states_mass_mₑ": 1.1, "effective_density_of_valence_states_at_300_K_per_cm3": 3.1e+19, "valence_top_at": "near k = (0.95, 0.06, 0.05)", "distance_to_the_next_valence_band_eV": 0.29}, "ground_state": {"method": "r²SCAN+rVV10", "program": "dft", "energy_above_hull_meV_per_atom": 98, "magnetic_order": "none"}, "notes_on_the_results": {"notes": ["HSE06 puts the valence top at zone-boundary point k = (1, 0, 0), so the holes' masses may differ from these."]}, "run_times": {"this_property": ["r²SCAN+rVV10 single point with band energies, 5 runs (7 atoms, 144 k-points): from 7 s (bands at 297 k-points) to 11 s (bands at 320 k-points) on 16 vCPUs (AMD EPYC), summing to 42 s.", "r²SCAN+rVV10 single point with band energies (7 atoms, 144 k-points, bands at 1 k-point): 10 s on 4 vCPUs (Intel Xeon).", "BoltzTraP2, band interpolation and Boltzmann transport (7 atoms, 3 bands, 613 irreducible k-points): 6 s on 4 vCPUs (AMD EPYC).", "Together these used 12 vCPU-minutes."]}}